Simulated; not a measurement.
{"formula": "KNaZrS3", "space_group": "C2/c", "property": "band gap", "method": {"name": "HSE06, without phonons or spin–orbit coupling, but for the values that name the coupling", "program": "dft", "known_error": "In our tests on 150 semiconductors to which it gave 1 to 4 eV, HSE06 missed the measured gap by 0.3 eV on average, and was up to about 1 eV too narrow in ionic ones."}, "notes": ["HSE06's band edges were sought on its k-mesh, at points where the ground state's bands lie at or near their edges, and where its own levels pointed to a narrower gap. So a place that symmetry doesn't fix is usually taken from those bands, and is only rough.", "Coordinates of k are in the reciprocal axes of the conventional cell."], "values": {"band_gap_eV": 2.8, "gap_type": "indirect", "valence_top_at": "Γ", "conduction_bottom_at": "near k = (0.22, 0.97, 0.28)", "least_direct_gap_eV": 3.03, "least_direct_gap_at": "Γ", "band_gap_with_spin_orbit_eV": 2.8}, "structure": {"cell": {"a": 6.92, "b": 13.68, "c": 6.751, "beta": 103.06}, "sites": [["K", "4e", 0, 0.2468, 0.25], ["Na", "4e", 0, 0.924, 0.25], ["Zr", "4e", 0, 0.555, 0.25], ["S", "4e", 0, 0.728, 0.25], ["S", "8f", 0.234, 0.4543, 0.5015]], "relaxed_in": "r²SCAN+rVV10", "starting_structure": "a calculated one, made by putting other elements into a structure from the Materials Project or the Crystallography Open Database and relaxing it with the learned potential PET-OMat"}, "ground_state": {"method": "r²SCAN+rVV10", "program": "dft", "energy_above_hull_meV_per_atom": 57, "band_gap_eV": 2.21, "magnetic_order": "none"}, "notes_on_the_results": {"notes": ["Spin–orbit coupling doesn't change the gap in r²SCAN on this structure, and so is taken not to change HSE06's."]}, "run_times": {"this_property": ["HSE06 single point with band energies (12 atoms, 36 k-points, bands at 5 k-points): 18 s on 16 vCPUs (Intel Xeon).", "r²SCAN single point, 2 runs (12 atoms): 14 s (36 k-points) and 29 s (135 k-points) on 4 vCPUs (Intel Xeon).", "r²SCAN single point with band energies (12 atoms, 36 k-points, bands at 80 k-points): 9 s on 16 vCPUs (Intel Xeon).", "r²SCAN single point with band energies, 2 runs (12 atoms, 36 k-points): 12 s (bands at 15 k-points) and 13 s (bands at 20 k-points) on 4 vCPUs (Intel Xeon).", "r²SCAN+SOC single point with band energies (12 atoms, 36 k-points, with a search for the band edges over many further k-points): 10 s on 16 vCPUs (Intel Xeon).", "Together these used 14 vCPU-minutes.", "Of these, the runs added for a study of the band edges with spin–orbit coupling (methods run: r²SCAN, r²SCAN+SOC) used 9.6 vCPU-minutes.", "A calculation may also rest on runs that weren't added for it."]}}